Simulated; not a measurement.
{"material": "amorphous Ta₀.₈Sc₀.₂O₁.₉₇N₀.₂₂ on 4H-SiC", "family": "amorphous insulators on GaN and silicon carbide", "design": {"channel": "4H-SiC", "host": "Ta", "guest": "Sc", "share": 0.2, "nitrogen": 0.1}, "what": "one periodic stack of amorphous Ta₀.₈Sc₀.₂O₁.₉₇N₀.₂₂ and 4H-SiC(0001), with two interfaces", "formula": "Sc6Ta24C120H24N8O69Si120", "method": "Quenched from the melt with the learned potential PET-MAD, and partly relaxed in r²SCAN with the channel's inner planes held. The barriers use this stack's line-up, HSE06 edges for the channel, and dielectric-dependent PBE0 edges for the vibrating glass. The channel is two mirrored halves, whose backs are capped with hydrogen and face each other across a gap.", "check_against_measurements": {"summary": "Barriers for holes were compared with 18 photoemission values from three groups, mostly of simple oxides on GaN. A change of insulator within one group's values was 0.63 eV off, against 1.03 eV for predicting no change, but among the metal oxides alone it was hardly better than predicting no change. Barriers for electrons failed the same check (1.6 eV off, no better than no change), and oxynitrides, the interface's own dipole and the other properties are unchecked.", "properties": {"barrier for holes": {"bar": "missed, with an error in a change of 0.63 eV, where 0.5 was allowed and predicting no change gives 1.03", "least_change_taken_as_resolved": "0.65 eV"}}, "failed": {"barrier for electrons": "an error in a change of 1.63 eV, against a bar of 0.50 and 1.60 for predicting no change"}}, "known_limit": "Against 12 measured cases on GaN and SiC, ten of this method's conduction edges were within about 0.8 eV, as often high as low. MgO's was about 3 eV too low, and that of an oxide of Al and Ti 1.5 eV too high. So a change in the barrier for electrons between insulators was no better than predicting none.", "caveats": ["By our own rule, a cell is partly crystallised if its cations' strongest Bragg peak is over half a perfect crystal's. Glassy ones have 0.15 to 0.4 of it, and some lie between.", "The hybrid's gaps of these glasses can miss those of real films by about 2 eV either way. Silica's is 9.9 eV against a measured 8.9 (Afanas'ev and Stesmans, 2000), and MgO's barriers on GaN are 2.3 eV for holes and 0.1 for electrons, against a measured 1.2 and 2.8 (Supardan and colleagues, 2019)."], "quench_ps": 13.8, "partly_crystallised": false, "strongest_bragg_peak_of_the_cations": 0.273, "barriers_ev": {"electrons": 0.471, "holes": 1.222}, "r2scan_gap_at_one_k_point_ev": 1.482, "largest_force_left_ev_angstrom": 0.403, "structure_from_learned_potential": {"lattice_angstrom": [[9.228, 5.328, 0.0], [-9.228, 5.328, 0.0], [0.0, 0.0, 46.212]], "sites_fractional": [["Si", 0.9954, 0.5009, 0.592], ["Si", 0.1654, 0.8326, 0.5938], ["Si", 0.0011, 0.0017, 0.5929], ["Si", 0.1604, 0.333, 0.5928], ["Si", 0.333, 0.6761, 0.5953], ["Si", 0.3298, 0.17, 0.5928], ["Si", 0.4968, 0.5013, 0.5939], ["Si", 0.6644, 0.8333, 0.5923], ["Si", 0.5055, 0.003, 0.593], ["Si", 0.662, 0.3323, 0.5925], ["Si", 0.8307, 0.6656, 0.5916], ["Si", 0.8331, 0.1736, 0.5918], ["C", 0.1648, 0.6677, 0.5796], ["C", 0.3343, 0.0021, 0.5812], ["C", 0.1648, 0.1684, 0.5786], ["C", 0.33, 0.504, 0.5813], ["C", 0.4994, 0.8354, 0.5789], ["C", 0.497, 0.3343, 0.5793], ["C", 0.6645, 0.6671, 0.5792], ["C", 0.8334, 0.0031, 0.5804], ["C", 0.6659, 0.169, 0.5785], ["C", 0.8287, 0.4984, 0.5785], ["C", 0.9997, 0.8345, 0.5797], ["C", 0.9986, 0.3364, 0.5784], ["Si", 0.1667, 0.6667, 0.5388], ["Si", 0.3336, 0.0003, 0.5392], ["Si", 0.1666, 0.1672, 0.5383], ["Si", 0.3327, 0.5011, 0.5395], ["Si", 0.4994, 0.8333, 0.5385], ["Si", 0.4994, 0.3335, 0.5386], ["Si", 0.6659, 0.6664, 0.5385], ["Si", 0.8334, 0.0006, 0.5388], ["Si", 0.6664, 0.167, 0.5381], ["Si", 0.8323, 0.4994, 0.5382], ["Si", 0.0002, 0.8336, 0.5387], ["Si", 0.0, 0.334, 0.5381], ["C", 0.1667, 0.5, 0.525], ["C", 0.3333, 0.8333, 0.525], ["C", 0.1667, 1.0, 0.525], ["C", 0.3333, 0.3333, 0.525], ["C", 0.5, 0.6667, 0.525], ["C", 0.5, 0.1667, 0.525], ["C", 0.6667, 0.5, 0.525], ["C", 0.8333, 0.8333, 0.525], ["C", 0.6667, 1.0, 0.525], ["C", 0.8333, 0.3333, 0.525], ["C", 0.0, 0.6667, 0.525], ["C", 0.0, 0.1667, 0.525], ["Si", 0.1667, 0.5, 0.484], ["Si", 0.3333, 0.8333, 0.484], ["Si", 0.1667, 1.0, 0.484], ["Si", 0.3333, 0.3333, 0.484], ["Si", 0.5, 0.6667, 0.484], ["Si", 0.5, 0.1667, 0.484], ["Si", 0.6667, 0.5, 0.484], ["Si", 0.8333, 0.8333, 0.484], ["Si", 0.6667, 1.0, 0.484], ["Si", 0.8333, 0.3333, 0.484], ["Si", 0.0, 0.6667, 0.484], ["Si", 0.0, 0.1667, 0.484], ["C", 0.1667, 0.6667, 0.4704], ["C", 0.3333, 0.0, 0.4704], ["C", 0.1667, 0.1667, 0.4704], ["C", 0.3333, 0.5, 0.4704], ["C", 0.5, 0.8333, 0.4704], ["C", 0.5, 0.3333, 0.4704], ["C", 0.6667, 0.6667, 0.4704], ["C", 0.8333, 0.0, 0.4704], ["C", 0.6667, 0.1667, 0.4704], ["C", 0.8333, 0.5, 0.4704], ["C", 0.0, 0.8333, 0.4704], ["C", 0.0, 0.3333, 0.4704], ["Si", 0.1667, 0.6667, 0.4295], ["Si", 0.3333, 0.0, 0.4295], ["Si", 0.1667, 0.1667, 0.4295], ["Si", 0.3333, 0.5, 0.4295], ["Si", 0.5, 0.8333, 0.4295], ["Si", 0.5, 0.3333, 0.4295], ["Si", 0.6667, 0.6667, 0.4295], ["Si", 0.8333, 0.0, 0.4295], ["Si", 0.6667, 0.1667, 0.4295], ["Si", 0.8333, 0.5, 0.4295], ["Si", 0.0, 0.8333, 0.4295], ["Si", 0.0, 0.3333, 0.4295], ["C", 1.0, 0.5, 0.4161], ["C", 0.1667, 0.8333, 0.4161], ["C", 0.0, 0.0, 0.4161], ["C", 0.1667, 0.3333, 0.4161], ["C", 0.3333, 0.6667, 0.4161], ["C", 0.3333, 0.1667, 0.4161], ["C", 0.5, 0.5, 0.4161], ["C", 0.6667, 0.8333, 0.4161], ["C", 0.5, 1.0, 0.4161], ["C", 0.6667, 0.3333, 0.4161], ["C", 0.8333, 0.6667, 0.4161], ["C", 0.8333, 0.1667, 0.4161], ["Si", 1.0, 0.5, 0.3751], ["Si", 0.1667, 0.8333, 0.3751], ["Si", 0.0, 0.0, 0.3751], ["Si", 0.1667, 0.3333, 0.3751], ["Si", 0.3333, 0.6667, 0.3751], ["Si", 0.3333, 0.1667, 0.3751], ["Si", 0.5, 0.5, 0.3751], ["Si", 0.6667, 0.8333, 0.3751], ["Si", 0.5, 1.0, 0.3751], ["Si", 0.6667, 0.3333, 0.3751], ["Si", 0.8333, 0.6667, 0.3751], ["Si", 0.8333, 0.1667, 0.3751], ["C", 0.1667, 0.6667, 0.3614], ["C", 0.3333, 0.0, 0.3614], ["C", 0.1667, 0.1667, 0.3614], ["C", 0.3333, 0.5, 0.3614], ["C", 0.5, 0.8333, 0.3614], ["C", 0.5, 0.3333, 0.3614], ["C", 0.6667, 0.6667, 0.3614], ["C", 0.8333, 0.0, 0.3614], ["C", 0.6667, 0.1667, 0.3614], ["C", 0.8333, 0.5, 0.3614], ["C", 0.0, 0.8333, 0.3614], ["C", 0.0, 0.3333, 0.3614], ["H", 0.1667, 0.6667, 0.3383], ["H", 0.3333, 0.0, 0.3383], ["H", 0.1667, 0.1667, 0.3383], ["H", 0.3333, 0.5, 0.3383], ["H", 0.5, 0.8333, 0.3383], ["H", 0.5, 0.3333, 0.3383], ["H", 0.6667, 0.6667, 0.3383], ["H", 0.8333, 0.0, 0.3383], ["H", 0.6667, 0.1667, 0.3383], ["H", 0.8333, 0.5, 0.3383], ["H", 0.0, 0.8333, 0.3383], ["H", 0.0, 0.3333, 0.3383], ["Si", 0.9992, 0.5022, 0.9979], ["Si", 0.1659, 0.8341, 0.0074], ["Si", 0.9991, 0.0011, 0.9981], ["Si", 0.1676, 0.3344, 0.9996], ["Si", 0.3328, 0.6644, 0.9986], ["Si", 0.3333, 0.1706, 0.9989], ["Si", 0.5015, 0.5032, 0.0], ["Si", 0.6674, 0.8363, 0.9986], ["Si", 0.4991, 0.0008, 0.9978], ["Si", 0.6662, 0.3348, 0.9987], ["Si", 0.829, 0.6674, 0.0005], ["Si", 0.8338, 0.1678, 0.9999], ["C", 0.1664, 0.6665, 0.0132], ["C", 0.333, 0.0025, 0.013], ["C", 0.1658, 0.1665, 0.0129], ["C", 0.3328, 0.5009, 0.0139], ["C", 0.4982, 0.8338, 0.012], ["C", 0.5006, 0.3336, 0.0134], ["C", 0.6669, 0.6701, 0.014], ["C", 0.8343, 0.0019, 0.0134], ["C", 0.6655, 0.1673, 0.0126], ["C", 0.8331, 0.5014, 0.0128], ["C", 0.9982, 0.8335, 0.0135], ["C", 0.0009, 0.3369, 0.0127], ["Si", 0.1665, 0.6656, 0.0549], ["Si", 0.3342, 0.0014, 0.0548], ["Si", 0.1664, 0.1671, 0.0539], ["Si", 0.3336, 0.5003, 0.0543], ["Si", 0.5001, 0.8333, 0.0535], ["Si", 0.5002, 0.3335, 0.0541], ["Si", 0.6664, 0.6671, 0.0544], ["Si", 0.8336, 0.0007, 0.054], ["Si", 0.6665, 0.1666, 0.0538], ["Si", 0.8328, 0.4995, 0.054], ["Si", 0.999, 0.8335, 0.0551], ["Si", 0.0, 0.3339, 0.0539], ["C", 0.1667, 0.5, 0.068], ["C", 0.3333, 0.8333, 0.068], ["C", 0.1667, 1.0, 0.068], ["C", 0.3333, 0.3333, 0.068], ["C", 0.5, 0.6667, 0.068], ["C", 0.5, 0.1667, 0.068], ["C", 0.6667, 0.5, 0.068], ["C", 0.8333, 0.8333, 0.068], ["C", 0.6667, 1.0, 0.068], ["C", 0.8333, 0.3333, 0.068], ["C", 0.0, 0.6667, 0.068], ["C", 0.0, 0.1667, 0.068], ["Si", 0.1667, 0.5, 0.109], ["Si", 0.3333, 0.8333, 0.109], ["Si", 0.1667, 1.0, 0.109], ["Si", 0.3333, 0.3333, 0.109], ["Si", 0.5, 0.6667, 0.109], ["Si", 0.5, 0.1667, 0.109], ["Si", 0.6667, 0.5, 0.109], ["Si", 0.8333, 0.8333, 0.109], ["Si", 0.6667, 1.0, 0.109], ["Si", 0.8333, 0.3333, 0.109], ["Si", 0.0, 0.6667, 0.109], ["Si", 0.0, 0.1667, 0.109], ["C", 0.1667, 0.6667, 0.1226], ["C", 0.3333, 0.0, 0.1226], ["C", 0.1667, 0.1667, 0.1226], ["C", 0.3333, 0.5, 0.1226], ["C", 0.5, 0.8333, 0.1226], ["C", 0.5, 0.3333, 0.1226], ["C", 0.6667, 0.6667, 0.1226], ["C", 0.8333, 0.0, 0.1226], ["C", 0.6667, 0.1667, 0.1226], ["C", 0.8333, 0.5, 0.1226], ["C", 0.0, 0.8333, 0.1226], ["C", 0.0, 0.3333, 0.1226], ["Si", 0.1667, 0.6667, 0.1635], ["Si", 0.3333, 0.0, 0.1635], ["Si", 0.1667, 0.1667, 0.1635], ["Si", 0.3333, 0.5, 0.1635], ["Si", 0.5, 0.8333, 0.1635], ["Si", 0.5, 0.3333, 0.1635], ["Si", 0.6667, 0.6667, 0.1635], ["Si", 0.8333, 0.0, 0.1635], ["Si", 0.6667, 0.1667, 0.1635], ["Si", 0.8333, 0.5, 0.1635], ["Si", 0.0, 0.8333, 0.1635], ["Si", 0.0, 0.3333, 0.1635], ["C", 1.0, 0.5, 0.177], ["C", 0.1667, 0.8333, 0.177], ["C", 0.0, 0.0, 0.177], ["C", 0.1667, 0.3333, 0.177], ["C", 0.3333, 0.6667, 0.177], ["C", 0.3333, 0.1667, 0.177], ["C", 0.5, 0.5, 0.177], ["C", 0.6667, 0.8333, 0.177], ["C", 0.5, 1.0, 0.177], ["C", 0.6667, 0.3333, 0.177], ["C", 0.8333, 0.6667, 0.177], ["C", 0.8333, 0.1667, 0.177], ["Si", 1.0, 0.5, 0.2179], ["Si", 0.1667, 0.8333, 0.2179], ["Si", 0.0, 0.0, 0.2179], ["Si", 0.1667, 0.3333, 0.2179], ["Si", 0.3333, 0.6667, 0.2179], ["Si", 0.3333, 0.1667, 0.2179], ["Si", 0.5, 0.5, 0.2179], ["Si", 0.6667, 0.8333, 0.2179], ["Si", 0.5, 1.0, 0.2179], ["Si", 0.6667, 0.3333, 0.2179], ["Si", 0.8333, 0.6667, 0.2179], ["Si", 0.8333, 0.1667, 0.2179], ["C", 0.1667, 0.6667, 0.2316], ["C", 0.3333, 0.0, 0.2316], ["C", 0.1667, 0.1667, 0.2316], ["C", 0.3333, 0.5, 0.2316], ["C", 0.5, 0.8333, 0.2316], ["C", 0.5, 0.3333, 0.2316], ["C", 0.6667, 0.6667, 0.2316], ["C", 0.8333, 0.0, 0.2316], ["C", 0.6667, 0.1667, 0.2316], ["C", 0.8333, 0.5, 0.2316], ["C", 0.0, 0.8333, 0.2316], ["C", 0.0, 0.3333, 0.2316], ["H", 0.1667, 0.6667, 0.2547], ["H", 0.3333, 0.0, 0.2547], ["H", 0.1667, 0.1667, 0.2547], ["H", 0.3333, 0.5, 0.2547], ["H", 0.5, 0.8333, 0.2547], ["H", 0.5, 0.3333, 0.2547], ["H", 0.6667, 0.6667, 0.2547], ["H", 0.8333, 0.0, 0.2547], ["H", 0.6667, 0.1667, 0.2547], ["H", 0.8333, 0.5, 0.2547], ["H", 0.0, 0.8333, 0.2547], ["H", 0.0, 0.3333, 0.2547], ["O", 0.8822, 0.4941, 0.7602], ["O", 0.7658, 0.4121, 0.9078], ["O", 0.8448, 0.1412, 0.6775], ["Ta", 0.526, 0.8182, 0.6582], ["O", 0.6823, 0.5115, 0.676], ["O", 0.8329, 0.6528, 0.6264], ["O", 0.1236, 0.3025, 0.6831], ["O", 0.0053, 0.3686, 0.9128], ["O", 0.6686, 0.81, 0.6842], ["O", 0.4171, 0.7169, 0.7491], ["O", 0.3734, 0.8742, 0.8469], ["Ta", 0.0489, 0.6689, 0.7764], ["O", 0.3422, 0.4292, 0.7204], ["N", 0.3442, 0.7147, 0.6321], ["Ta", 0.8918, 0.5499, 0.8763], ["O", 0.5083, 0.1862, 0.8432], ["Sc", 0.778, 0.0253, 0.7909], ["Ta", 0.6187, 0.6394, 0.8723], ["O", 0.3167, 0.1802, 0.6286], ["O", 0.4772, 0.6874, 0.8681], ["O", 0.4353, 0.9642, 0.7322], ["O", 0.5616, 0.8528, 0.7962], ["Ta", 0.8496, 0.182, 0.924], ["O", 0.526, 0.4402, 0.8645], ["Ta", 0.0016, 0.3414, 0.6583], ["Ta", 0.1521, 0.1642, 0.6534], ["N", 0.0379, 0.0437, 0.69], ["O", 0.2257, 0.6933, 0.9087], ["O", 0.5411, 0.2616, 0.7339], ["Ta", 0.4064, 0.2313, 0.8743], ["N", 0.0018, 0.5149, 0.9603], ["O", 0.7047, 0.0727, 0.8302], ["Ta", 0.9917, 0.3672, 0.7582], ["O", 0.6959, 0.6884, 0.9085], ["O", 0.2381, 0.1991, 0.8635], ["Ta", 0.1883, 0.2224, 0.717], ["O", 0.8212, 0.2757, 0.7332], ["O", 0.8169, 0.3708, 0.8523], ["Ta", 0.6838, 0.2389, 0.8274], ["O", 0.6711, 0.355, 0.7965], ["Sc", 0.5408, 0.8591, 0.8426], ["O", 0.766, 0.9933, 0.7409], ["Ta", 0.8454, 0.5247, 0.9415], ["O", 0.9515, 0.6706, 0.9121], ["O", 0.3023, 0.4707, 0.9165], ["O", 0.1048, 0.5266, 0.7847], ["Ta", 0.4004, 0.0881, 0.7105], ["O", 0.9174, 0.9706, 0.8046], ["O", 0.1082, 0.5325, 0.6723], ["O", 0.6541, 0.829, 0.6273], ["O", 0.806, 0.6358, 0.8543], ["O", 0.8322, 0.1998, 0.6271], ["Sc", 0.8212, 0.8521, 0.9373], ["O", 0.6782, 0.3479, 0.9628], ["O", 0.2654, 0.9223, 0.6849], ["Ta", 0.4428, 0.8851, 0.7704], ["O", 0.8277, 0.3618, 0.6707], ["O", 0.4952, 0.4919, 0.6286], ["O", 0.7312, 0.8129, 0.8462], ["O", 0.0198, 0.0108, 0.6283], ["Ta", 0.1815, 0.5402, 0.9311], ["Sc", 0.233, 0.8409, 0.8755], ["Ta", 0.3155, 0.5923, 0.7192], ["O", 0.1755, 0.3335, 0.9642], ["O", 0.9805, 0.4932, 0.6273], ["O", 0.454, 0.305, 0.9148], ["O", 0.537, 0.1982, 0.6775], ["O", 0.1246, 0.5155, 0.7287], ["O", 0.2591, 0.8188, 0.7841], ["Ta", 0.8516, 0.5544, 0.6589], ["O", 0.9522, 0.7232, 0.802], ["Sc", 0.5049, 0.3564, 0.6562], ["O", 0.4865, 0.0113, 0.9635], ["Sc", 0.4971, 0.1397, 0.9317], ["N", 0.3652, 0.7194, 0.687], ["O", 0.8625, 0.2494, 0.7881], ["Ta", 0.6759, 0.1624, 0.6581], ["N", 0.2297, 0.0719, 0.7289], ["O", 0.5849, 0.0946, 0.7765], ["O", 0.8396, 0.1736, 0.9646], ["O", 0.5399, 0.0142, 0.6284], ["Ta", 0.0573, 0.8666, 0.7082], ["Ta", 0.6869, 0.2876, 0.7593], ["O", 0.868, 0.029, 0.9122], ["O", 0.6763, 0.8415, 0.964], ["Ta", 0.8174, 0.9651, 0.705], ["O", 0.0702, 0.2448, 0.7454], ["O", 0.6495, 0.3186, 0.6284], ["O", 0.9905, 0.9785, 0.9638], ["N", 0.0056, 0.7136, 0.6788], ["O", 0.6674, 0.1346, 0.9123], ["O", 0.3203, 0.2355, 0.6815], ["O", 0.0718, 0.8998, 0.8541], ["O", 0.3392, 0.1799, 0.9635], ["O", 0.8254, 0.6692, 0.9645], ["N", 0.1284, 0.3094, 0.6298], ["Ta", 0.2082, 0.7347, 0.6623], ["Ta", 0.9154, 0.8348, 0.8314], ["O", 0.8732, 0.8279, 0.72], ["O", 0.0783, 0.769, 0.741], ["O", 0.0697, 0.6357, 0.8608], ["O", 0.3052, 0.6461, 0.964], ["O", 0.1666, 0.8218, 0.6288], ["Ta", 0.3546, 0.3618, 0.9422], ["O", 0.3649, 0.0489, 0.8957], ["O", 0.5766, 0.9889, 0.6799], ["N", 0.4983, 0.5004, 0.9637]]}, "structure_after_r2scan": {"lattice_angstrom": [[9.228, 5.328, 0.0], [-9.228, 5.328, 0.0], [0.0, 0.0, 46.212]], "sites_fractional": [["Si", 0.0029, 0.5015, 0.5933], ["Si", 0.1673, 0.8294, 0.5941], ["Si", 0.0002, 0.9959, 0.5923], ["Si", 0.1622, 0.3283, 0.5934], ["Si", 0.3359, 0.6721, 0.5942], ["Si", 0.3308, 0.1658, 0.5921], ["Si", 0.4986, 0.4986, 0.5942], ["Si", 0.6663, 0.8308, 0.5924], ["Si", 0.5071, 0.9997, 0.5927], ["Si", 0.6648, 0.331, 0.5927], ["Si", 0.8329, 0.6639, 0.5922], ["Si", 0.8351, 0.1725, 0.5916], ["C", 0.1675, 0.6659, 0.5794], ["C", 0.3357, 0.9989, 0.5811], ["C", 0.1649, 0.1644, 0.5786], ["C", 0.3314, 0.4996, 0.5812], ["C", 0.5021, 0.8334, 0.5787], ["C", 0.4991, 0.3322, 0.5795], ["C", 0.6664, 0.6646, 0.5795], ["C", 0.8343, 0.0013, 0.5804], ["C", 0.667, 0.1673, 0.5786], ["C", 0.8334, 0.497, 0.5797], ["C", 0.001, 0.8308, 0.5795], ["C", 0.0019, 0.3358, 0.579], ["Si", 0.1667, 0.6662, 0.5387], ["Si", 0.3338, 0.9994, 0.5391], ["Si", 0.1663, 0.1666, 0.5382], ["Si", 0.3326, 0.4999, 0.5394], ["Si", 0.4999, 0.8331, 0.5384], ["Si", 0.4999, 0.3332, 0.5386], ["Si", 0.6662, 0.6659, 0.5387], ["Si", 0.8335, 0.0003, 0.5388], ["Si", 0.6664, 0.1667, 0.5381], ["Si", 0.8334, 0.4991, 0.5386], ["Si", 0.0004, 0.8327, 0.5386], ["Si", 0.0008, 0.3344, 0.5383], ["C", 0.1667, 0.5, 0.525], ["C", 0.3333, 0.8333, 0.525], ["C", 0.1667, 1.0, 0.525], ["C", 0.3333, 0.3333, 0.525], ["C", 0.5, 0.6667, 0.525], ["C", 0.5, 0.1667, 0.525], ["C", 0.6667, 0.5, 0.525], ["C", 0.8333, 0.8333, 0.525], ["C", 0.6667, 1.0, 0.525], ["C", 0.8333, 0.3333, 0.525], ["C", 0.0, 0.6667, 0.525], ["C", 0.0, 0.1667, 0.525], ["Si", 0.1667, 0.5, 0.484], ["Si", 0.3333, 0.8333, 0.484], ["Si", 0.1667, 1.0, 0.484], ["Si", 0.3333, 0.3333, 0.484], ["Si", 0.5, 0.6667, 0.484], ["Si", 0.5, 0.1667, 0.484], ["Si", 0.6667, 0.5, 0.484], ["Si", 0.8333, 0.8333, 0.484], ["Si", 0.6667, 1.0, 0.484], ["Si", 0.8333, 0.3333, 0.484], ["Si", 0.0, 0.6667, 0.484], ["Si", 0.0, 0.1667, 0.484], ["C", 0.1667, 0.6667, 0.4704], ["C", 0.3333, 0.0, 0.4704], ["C", 0.1667, 0.1667, 0.4704], ["C", 0.3333, 0.5, 0.4704], ["C", 0.5, 0.8333, 0.4704], ["C", 0.5, 0.3333, 0.4704], ["C", 0.6667, 0.6667, 0.4704], ["C", 0.8333, 0.0, 0.4704], ["C", 0.6667, 0.1667, 0.4704], ["C", 0.8333, 0.5, 0.4704], ["C", 0.0, 0.8333, 0.4704], ["C", 0.0, 0.3333, 0.4704], ["Si", 0.1667, 0.6667, 0.4295], ["Si", 0.3333, 0.0, 0.4295], ["Si", 0.1667, 0.1667, 0.4295], ["Si", 0.3333, 0.5, 0.4295], ["Si", 0.5, 0.8333, 0.4295], ["Si", 0.5, 0.3333, 0.4295], ["Si", 0.6667, 0.6667, 0.4295], ["Si", 0.8333, 0.0, 0.4295], ["Si", 0.6667, 0.1667, 0.4295], ["Si", 0.8333, 0.5, 0.4295], ["Si", 0.0, 0.8333, 0.4295], ["Si", 0.0, 0.3333, 0.4295], ["C", 1.0, 0.5, 0.4161], ["C", 0.1667, 0.8333, 0.4161], ["C", 0.0, 0.0, 0.4161], ["C", 0.1667, 0.3333, 0.4161], ["C", 0.3333, 0.6667, 0.4161], ["C", 0.3333, 0.1667, 0.4161], ["C", 0.5, 0.5, 0.4161], ["C", 0.6667, 0.8333, 0.4161], ["C", 0.5, 1.0, 0.4161], ["C", 0.6667, 0.3333, 0.4161], ["C", 0.8333, 0.6667, 0.4161], ["C", 0.8333, 0.1667, 0.4161], ["Si", 1.0, 0.5, 0.3751], ["Si", 0.1667, 0.8333, 0.3751], ["Si", 0.0, 0.0, 0.3751], ["Si", 0.1667, 0.3333, 0.3751], ["Si", 0.3333, 0.6667, 0.3751], ["Si", 0.3333, 0.1667, 0.3751], ["Si", 0.5, 0.5, 0.3751], ["Si", 0.6667, 0.8333, 0.3751], ["Si", 0.5, 1.0, 0.3751], ["Si", 0.6667, 0.3333, 0.3751], ["Si", 0.8333, 0.6667, 0.3751], ["Si", 0.8333, 0.1667, 0.3751], ["C", 0.1667, 0.6667, 0.3614], ["C", 0.3333, 0.0, 0.3614], ["C", 0.1667, 0.1667, 0.3614], ["C", 0.3333, 0.5, 0.3614], ["C", 0.5, 0.8333, 0.3614], ["C", 0.5, 0.3333, 0.3614], ["C", 0.6667, 0.6667, 0.3614], ["C", 0.8333, 0.0, 0.3614], ["C", 0.6667, 0.1667, 0.3614], ["C", 0.8333, 0.5, 0.3614], ["C", 0.0, 0.8333, 0.3614], ["C", 0.0, 0.3333, 0.3614], ["H", 0.1667, 0.6667, 0.3383], ["H", 0.3333, 0.0, 0.3383], ["H", 0.1667, 0.1667, 0.3383], ["H", 0.3333, 0.5, 0.3383], ["H", 0.5, 0.8333, 0.3383], ["H", 0.5, 0.3333, 0.3383], ["H", 0.6667, 0.6667, 0.3383], ["H", 0.8333, 0.0, 0.3383], ["H", 0.6667, 0.1667, 0.3383], ["H", 0.8333, 0.5, 0.3383], ["H", 0.0, 0.8333, 0.3383], ["H", 0.0, 0.3333, 0.3383], ["Si", 0.9965, 0.501, 0.998], ["Si", 0.1652, 0.8333, 0.0074], ["Si", 0.9989, 0.0002, 0.999], ["Si", 0.1651, 0.3313, 0.0004], ["Si", 0.3298, 0.6633, 0.9997], ["Si", 0.3323, 0.17, 0.9993], ["Si", 0.4987, 0.501, 0.9997], ["Si", 0.6659, 0.8348, 0.999], ["Si", 0.4982, 0.0005, 0.9983], ["Si", 0.6659, 0.3349, 0.9988], ["Si", 0.8293, 0.6668, 0.0012], ["Si", 0.8335, 0.1674, 0.0001], ["C", 0.1643, 0.6655, 0.0136], ["C", 0.3322, 0.0018, 0.0132], ["C", 0.1652, 0.165, 0.0136], ["C", 0.3314, 0.4996, 0.014], ["C", 0.497, 0.8329, 0.0121], ["C", 0.5002, 0.3335, 0.0134], ["C", 0.665, 0.6682, 0.0138], ["C", 0.8331, 0.0011, 0.0135], ["C", 0.6656, 0.1673, 0.0126], ["C", 0.8317, 0.5006, 0.0132], ["C", 0.9979, 0.8329, 0.014], ["C", 0.9996, 0.3358, 0.0129], ["Si", 0.1659, 0.6655, 0.055], ["Si", 0.3337, 0.001, 0.0549], ["Si", 0.1663, 0.1667, 0.0542], ["Si", 0.3335, 0.4999, 0.0543], ["Si", 0.5, 0.8332, 0.0536], ["Si", 0.5001, 0.3336, 0.054], ["Si", 0.6657, 0.6664, 0.0543], ["Si", 0.8334, 0.0006, 0.0541], ["Si", 0.6665, 0.1666, 0.0538], ["Si", 0.8325, 0.4992, 0.0541], ["Si", 0.9991, 0.8332, 0.0553], ["Si", 0.9998, 0.3339, 0.054], ["C", 0.1667, 0.5, 0.068], ["C", 0.3333, 0.8333, 0.068], ["C", 0.1667, 1.0, 0.068], ["C", 0.3333, 0.3333, 0.068], ["C", 0.5, 0.6667, 0.068], ["C", 0.5, 0.1667, 0.068], ["C", 0.6667, 0.5, 0.068], ["C", 0.8333, 0.8333, 0.068], ["C", 0.6667, 1.0, 0.068], ["C", 0.8333, 0.3333, 0.068], ["C", 0.0, 0.6667, 0.068], ["C", 0.0, 0.1667, 0.068], ["Si", 0.1667, 0.5, 0.109], ["Si", 0.3333, 0.8333, 0.109], ["Si", 0.1667, 1.0, 0.109], ["Si", 0.3333, 0.3333, 0.109], ["Si", 0.5, 0.6667, 0.109], ["Si", 0.5, 0.1667, 0.109], ["Si", 0.6667, 0.5, 0.109], ["Si", 0.8333, 0.8333, 0.109], ["Si", 0.6667, 1.0, 0.109], ["Si", 0.8333, 0.3333, 0.109], ["Si", 0.0, 0.6667, 0.109], ["Si", 0.0, 0.1667, 0.109], ["C", 0.1667, 0.6667, 0.1226], ["C", 0.3333, 0.0, 0.1226], ["C", 0.1667, 0.1667, 0.1226], ["C", 0.3333, 0.5, 0.1226], ["C", 0.5, 0.8333, 0.1226], ["C", 0.5, 0.3333, 0.1226], ["C", 0.6667, 0.6667, 0.1226], ["C", 0.8333, 0.0, 0.1226], ["C", 0.6667, 0.1667, 0.1226], ["C", 0.8333, 0.5, 0.1226], ["C", 0.0, 0.8333, 0.1226], ["C", 0.0, 0.3333, 0.1226], ["Si", 0.1667, 0.6667, 0.1635], ["Si", 0.3333, 0.0, 0.1635], ["Si", 0.1667, 0.1667, 0.1635], ["Si", 0.3333, 0.5, 0.1635], ["Si", 0.5, 0.8333, 0.1635], ["Si", 0.5, 0.3333, 0.1635], ["Si", 0.6667, 0.6667, 0.1635], ["Si", 0.8333, 0.0, 0.1635], ["Si", 0.6667, 0.1667, 0.1635], ["Si", 0.8333, 0.5, 0.1635], ["Si", 0.0, 0.8333, 0.1635], ["Si", 0.0, 0.3333, 0.1635], ["C", 1.0, 0.5, 0.177], ["C", 0.1667, 0.8333, 0.177], ["C", 0.0, 0.0, 0.177], ["C", 0.1667, 0.3333, 0.177], ["C", 0.3333, 0.6667, 0.177], ["C", 0.3333, 0.1667, 0.177], ["C", 0.5, 0.5, 0.177], ["C", 0.6667, 0.8333, 0.177], ["C", 0.5, 1.0, 0.177], ["C", 0.6667, 0.3333, 0.177], ["C", 0.8333, 0.6667, 0.177], ["C", 0.8333, 0.1667, 0.177], ["Si", 1.0, 0.5, 0.2179], ["Si", 0.1667, 0.8333, 0.2179], ["Si", 0.0, 0.0, 0.2179], ["Si", 0.1667, 0.3333, 0.2179], ["Si", 0.3333, 0.6667, 0.2179], ["Si", 0.3333, 0.1667, 0.2179], ["Si", 0.5, 0.5, 0.2179], ["Si", 0.6667, 0.8333, 0.2179], ["Si", 0.5, 1.0, 0.2179], ["Si", 0.6667, 0.3333, 0.2179], ["Si", 0.8333, 0.6667, 0.2179], ["Si", 0.8333, 0.1667, 0.2179], ["C", 0.1667, 0.6667, 0.2316], ["C", 0.3333, 0.0, 0.2316], ["C", 0.1667, 0.1667, 0.2316], ["C", 0.3333, 0.5, 0.2316], ["C", 0.5, 0.8333, 0.2316], ["C", 0.5, 0.3333, 0.2316], ["C", 0.6667, 0.6667, 0.2316], ["C", 0.8333, 0.0, 0.2316], ["C", 0.6667, 0.1667, 0.2316], ["C", 0.8333, 0.5, 0.2316], ["C", 0.0, 0.8333, 0.2316], ["C", 0.0, 0.3333, 0.2316], ["H", 0.1667, 0.6667, 0.2547], ["H", 0.3333, 0.0, 0.2547], ["H", 0.1667, 0.1667, 0.2547], ["H", 0.3333, 0.5, 0.2547], ["H", 0.5, 0.8333, 0.2547], ["H", 0.5, 0.3333, 0.2547], ["H", 0.6667, 0.6667, 0.2547], ["H", 0.8333, 0.0, 0.2547], ["H", 0.6667, 0.1667, 0.2547], ["H", 0.8333, 0.5, 0.2547], ["H", 0.0, 0.8333, 0.2547], ["H", 0.0, 0.3333, 0.2547], ["O", 0.9003, 0.4471, 0.7637], ["O", 0.7502, 0.4149, 0.9066], ["O", 0.8294, 0.1235, 0.6754], ["Ta", 0.5273, 0.8173, 0.6576], ["O", 0.6797, 0.502, 0.6769], ["O", 0.8358, 0.6524, 0.6272], ["O", 0.0994, 0.2561, 0.6844], ["O", 0.9929, 0.3821, 0.9085], ["O", 0.6631, 0.8012, 0.6842], ["O", 0.4376, 0.6696, 0.7427], ["O", 0.4089, 0.851, 0.8492], ["Ta", 0.0721, 0.6251, 0.7745], ["O", 0.3425, 0.4068, 0.7134], ["N", 0.3468, 0.7037, 0.631], ["Ta", 0.933, 0.5034, 0.8782], ["O", 0.543, 0.1635, 0.8483], ["Sc", 0.7926, 0.9742, 0.7919], ["Ta", 0.6674, 0.6148, 0.8753], ["O", 0.3164, 0.1718, 0.6278], ["O", 0.5287, 0.6695, 0.8743], ["O", 0.436, 0.9147, 0.7322], ["O", 0.577, 0.7953, 0.7961], ["Ta", 0.853, 0.188, 0.9244], ["O", 0.5547, 0.4234, 0.8631], ["Ta", 1.0, 0.3206, 0.6597], ["Ta", 0.1474, 0.1433, 0.6523], ["N", 0.0447, 0.0132, 0.6917], ["O", 0.2688, 0.7278, 0.9118], ["O", 0.5714, 0.2066, 0.734], ["Ta", 0.4236, 0.2189, 0.8733], ["N", 0.9955, 0.5151, 0.9607], ["O", 0.7161, 0.0218, 0.831], ["Ta", 0.025, 0.3291, 0.763], ["O", 0.7503, 0.6711, 0.9124], ["O", 0.2651, 0.1811, 0.8562], ["Ta", 0.2035, 0.1915, 0.7156], ["O", 0.8634, 0.2388, 0.7351], ["O", 0.8532, 0.3278, 0.8536], ["Ta", 0.7071, 0.1949, 0.8305], ["O", 0.6846, 0.2874, 0.7973], ["Sc", 0.5568, 0.8095, 0.8429], ["O", 0.7866, 0.9484, 0.7427], ["Ta", 0.8369, 0.5295, 0.9396], ["O", 0.9921, 0.6378, 0.9125], ["O", 0.2781, 0.4674, 0.9189], ["O", 0.1242, 0.4844, 0.7896], ["Ta", 0.4263, 0.0484, 0.709], ["O", 0.9343, 0.9189, 0.8042], ["O", 0.1298, 0.5043, 0.6775], ["O", 0.658, 0.8258, 0.6275], ["O", 0.8481, 0.6024, 0.857], ["O", 0.8363, 0.2061, 0.6266], ["Sc", 0.826, 0.8569, 0.9389], ["O", 0.6767, 0.3485, 0.9628], ["O", 0.2616, 0.8867, 0.6842], ["Ta", 0.4661, 0.8247, 0.7672], ["O", 0.8346, 0.3563, 0.6711], ["O", 0.495, 0.4878, 0.629], ["O", 0.7646, 0.7734, 0.847], ["O", 0.0126, 0.9929, 0.6279], ["Ta", 0.1774, 0.5614, 0.9318], ["Sc", 0.2634, 0.8351, 0.8756], ["Ta", 0.3022, 0.5585, 0.7135], ["O", 0.1681, 0.3196, 0.9653], ["O", 0.0089, 0.5061, 0.63], ["O", 0.4336, 0.2959, 0.9133], ["O", 0.5409, 0.1961, 0.6776], ["O", 0.1368, 0.5054, 0.7352], ["O", 0.286, 0.7642, 0.782], ["Ta", 0.8437, 0.5401, 0.6583], ["O", 0.992, 0.6836, 0.8028], ["Sc", 0.5013, 0.3494, 0.6561], ["O", 0.4853, 0.0119, 0.964], ["Sc", 0.4966, 0.145, 0.9338], ["N", 0.3695, 0.7101, 0.6849], ["O", 0.8873, 0.2023, 0.7903], ["Ta", 0.6777, 0.158, 0.6577], ["N", 0.259, 0.0512, 0.7262], ["O", 0.6197, 0.0339, 0.7724], ["O", 0.843, 0.1753, 0.9647], ["O", 0.5438, 0.0078, 0.6285], ["Ta", 0.0748, 0.8395, 0.7078], ["Ta", 0.716, 0.2321, 0.7597], ["O", 0.8725, 0.035, 0.9131], ["O", 0.6748, 0.8387, 0.9642], ["Ta", 0.8278, 0.9205, 0.7061], ["O", 0.1187, 0.2261, 0.7493], ["O", 0.6578, 0.3226, 0.6291], ["O", 0.9919, 0.9787, 0.9647], ["N", 0.0075, 0.6799, 0.6794], ["O", 0.6712, 0.1387, 0.9144], ["O", 0.314, 0.2171, 0.6784], ["O", 0.1032, 0.8759, 0.8539], ["O", 0.3378, 0.1794, 0.9638], ["O", 0.8298, 0.6735, 0.9653], ["N", 0.1295, 0.2968, 0.6308], ["Ta", 0.201, 0.7029, 0.6598], ["Ta", 0.9461, 0.7913, 0.8314], ["O", 0.8733, 0.7785, 0.7166], ["O", 0.0883, 0.7456, 0.7415], ["O", 0.1107, 0.6121, 0.8637], ["O", 0.2972, 0.644, 0.9652], ["O", 0.1679, 0.8141, 0.6291], ["Ta", 0.3415, 0.3571, 0.942], ["O", 0.3753, 0.0427, 0.8967], ["O", 0.5584, 0.9836, 0.6809], ["N", 0.4885, 0.4926, 0.9633]]}, "definitions": "The barrier for holes is the channel's valence edge less the insulator's, and that for electrons is the insulator's conduction edge less the channel's. By our own rule, the glass's valence edge passes over one filled level for every 20 anions, which in oxides usually puts it 0.2 to 0.7 eV under the highest, and with nitrogen can put it further. Its conduction edge passes over up to as many empty levels that are spread over fewer than ten atoms.", "run_times": ["r²SCAN and HSE06 on the channel's crystal (8 atoms): 8 s on 16 vCPUs (Intel Xeon).", "melt, quench and vibrations of the glass with PET-MAD, 6 runs (99 atoms): 688 to 2,111 s each on 4 vCPUs (AMD EPYC, Intel Xeon).", "r²SCAN relaxation of the glass in the DFT code, 6 runs (99 atoms): 263 to 852 s each on 16 vCPUs (Intel Xeon).", "levels of the glass in the DFT code, once with HSE06 and twice with dielectric-dependent PBE0, 6 runs (99 atoms): 327 to 573 s each on 16 vCPUs (Intel Xeon).", "melt and quench of the insulator on the channel with PET-MAD, 10 runs (275 atoms): 857 to 1,807 s each on 16 vCPUs (AMD EPYC, Intel Xeon).", "r²SCAN relaxation of the stack in the DFT code, 10 runs (371 atoms): 196 to 409 s each on 16 vCPUs (Intel Xeon)."]}